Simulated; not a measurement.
{"material": "amorphous Si₆₄Al₃₁Mg₅ oxide", "family": "silicate glasses and oxynitrides", "design": {"base": "Si", "second": "Al", "second_percent": 31, "third": "Mg", "third_percent": 5, "fourth": null, "fourth_percent": 0, "nitrogen": 0}, "nominal_atomic_percent": {"Al": 11.09, "Mg": 1.79, "O": 64.22, "Si": 22.9}, "method": "One cell of this glass, which learned potentials quenched from the melt and DFT then relaxed. One cell's values scatter about the glass's. Springs kept the hot anions from pairing. So fast a quench leaves more disorder than a real glass has, and the composition may really crystallise or unmix. VASP then calculated the cells in r²SCAN+rVV10 at one k-point, without spin. A cell counts as relaxed if no force is over 0.15 eV/Å. A learned potential proposes how the ions follow a strain or a field, and directions in which it slides are pinned. That can leave one cell's modulus a fifth too high. The moduli are Voigt's averages, an upper bound. Neighbours are counted within 1.32 times the cation's usual distance to its three nearest anions, and their means are over the cations. The mean bond length averages each kind of bond's median. The formation energy is from the elements' crystals and molecules, whose runs had their own cutoff and k-meshes, with no correction. The electrons' responses are plain r²SCAN's. The spectrum is of independent electrons on a finer mesh, with the empty bands raised by HSE06's shift. Tauc's line is fitted where α is 30,000 to 200,000 per cm, and no gap is given where it ends well below the cells' lowest transitions. The index is at 633 nm, from ε∞ in a finite field, with that spectrum's dispersion.", "check_against_measurements": {"summary": "Against measurements on dense films and bulk glasses of oxides and oxynitrides, this method's mean error, and its root-mean-square error in a change, were: density 1% low and 5% (45 cases); Young's modulus 18% low and 21% (29 cases); index 1% high and 3% (34 cases); dielectric constant κ 3% low and 37% (76 cases); Tauc gap 13% low and 23% (31 cases, and 1 with no value). Over amorphous materials of all sorts, they were 1% high and 2% for 50 bond lengths, and 1% high and 13% for 53 coordination numbers. No formation energy or thermal conductivity was compared.", "properties": {"density": {"bar": "met", "least_change_taken_as_resolved": "12%"}, "Young's modulus": {"bar": "missed, with an error in a change of 21% (23% among films), against a bar of 11% and 64% for predicting no change", "least_change_taken_as_resolved": "26%"}, "refractive index": {"bar": "missed, with an error in a change of 4.1% among films, against a bar of 3.5% and 19% for predicting no change", "least_change_taken_as_resolved": "7%"}, "dielectric constant κ": {"bar": "missed, with an error in a change of 37% (45% among films), against a bar of 15% and 90% for predicting no change", "least_change_taken_as_resolved": "57%"}, "Tauc gap": {"bar": "missed, with an error in a change of 23%, against a bar of 9% and 39% for predicting no change", "least_change_taken_as_resolved": "26%"}, "mean bond length": {"bar": "missed, with an error in a change of 2.7% among films, against a bar of 2% and 22% for predicting no change", "least_change_taken_as_resolved": "4%"}, "mean coordination number": {"bar": "missed, with an error in a change of 13% (15% among films), against a bar of 10% and 69% for predicting no change", "least_change_taken_as_resolved": "17%"}}}, "atoms_in_the_cell": {"Al": 10, "Mg": 2, "O": 63, "Si": 23}, "density_g_per_cm3": 2.581, "youngs_modulus_gpa": 87.616, "mean_coordination": 4.114, "mean_bond_length_angstrom": 1.696, "formation_energy_ev_per_atom": -2.985, "bulk_modulus_gpa": 50.156, "shear_modulus_gpa": 36.24, "failures": [], "structure_from_the_learned_potential": {"cubic_cell_side_angstrom": 10.884, "positions_angstrom": {"Al": [[4.82, 2.609, 4.154], [7.535, 7.341, 3.876], [4.961, 4.145, 7.485], [3.315, 8.965, 1.546], [9.835, 4.894, 5.894], [3.281, 9.851, 7.187], [3.306, 6.857, 6.594], [6.805, 10.822, 10.528], [9.021, 3.624, 3.057], [7.831, 5.36, 8.311]], "Mg": [[2.778, 10.531, 3.894], [6.854, 1.662, 2.051]], "O": [[9.492, 8.758, 7.413], [9.512, 10.5, 9.531], [4.329, 8.506, 6.496], [4.094, 0.641, 7.238], [7.158, 9.143, 10.399], [5.639, 0.664, 0.757], [4.316, 7.717, 0.885], [6.373, 5.027, 7.561], [9.206, 2.158, 7.338], [0.024, 1.427, 5.32], [1.713, 5.889, 2.863], [1.903, 7.592, 7.267], [8.874, 7.4, 0.449], [6.425, 1.575, 6.719], [6.134, 0.304, 8.99], [4.695, 2.258, 2.42], [8.757, 4.121, 9.058], [8.192, 0.839, 0.449], [10.214, 4.615, 2.295], [2.86, 1.396, 0.891], [7.419, 3.499, 2.33], [6.096, 10.157, 5.477], [6.943, 8.165, 6.93], [9.054, 3.429, 5.025], [8.169, 7.074, 8.803], [0.147, 10.723, 7.408], [8.745, 5.995, 6.783], [2.109, 10.348, 5.854], [7.703, 8.461, 2.569], [0.231, 0.798, 0.386], [4.196, 5.347, 10.487], [10.487, 9.806, 4.892], [5.496, 4.202, 4.062], [2.355, 3.888, 9.329], [2.666, 8.426, 3.114], [5.989, 7.64, 4.588], [4.016, 10.443, 2.37], [7.695, 5.641, 3.535], [9.677, 9.772, 1.246], [8.418, 0.72, 5.327], [0.466, 8.705, 9.224], [6.3, 1.496, 4.101], [3.192, 6.461, 4.952], [0.908, 7.679, 4.795], [10.164, 7.886, 2.858], [9.777, 2.0, 2.98], [2.111, 1.047, 9.468], [0.132, 2.607, 9.166], [2.064, 2.281, 7.208], [2.996, 9.255, 8.773], [6.427, 6.601, 10.513], [5.61, 5.547, 1.824], [8.894, 7.779, 5.128], [1.234, 0.529, 3.239], [10.853, 5.373, 4.66], [10.699, 4.253, 7.224], [2.201, 9.796, 0.448], [1.169, 3.262, 3.561], [3.472, 1.435, 4.773], [4.961, 2.749, 8.575], [3.708, 5.51, 7.806], [2.153, 6.683, 9.654], [4.302, 3.22, 6.097]], "Si": [[5.853, 8.599, 5.829], [8.456, 7.617, 7.001], [0.407, 1.821, 3.501], [1.811, 0.436, 0.102], [1.703, 2.475, 8.82], [5.496, 1.35, 8.03], [9.653, 0.111, 0.215], [0.506, 10.722, 5.838], [3.355, 1.912, 6.317], [6.799, 0.717, 5.403], [3.043, 5.354, 9.375], [0.577, 4.803, 3.283], [2.153, 7.088, 3.897], [9.074, 8.377, 1.737], [9.336, 1.967, 5.761], [4.252, 0.976, 1.577], [7.643, 7.639, 10.285], [10.332, 9.67, 8.437], [5.091, 6.363, 0.533], [10.352, 8.255, 4.419], [1.892, 8.065, 8.814], [9.9, 3.331, 8.27], [6.462, 4.746, 2.931]]}}, "structure_relaxed_by_dft": {"cubic_cell_side_angstrom": 10.827, "positions_angstrom": {"Al": [[4.798, 2.603, 4.117], [7.505, 7.309, 3.871], [4.916, 4.152, 7.435], [3.312, 8.932, 1.55], [9.78, 4.862, 5.842], [3.28, 9.815, 7.195], [3.259, 6.823, 6.6], [6.763, 10.776, 10.451], [9.006, 3.603, 3.001], [7.77, 5.335, 8.25]], "Mg": [[2.818, 10.443, 3.894], [6.811, 1.673, 1.99]], "O": [[9.456, 8.726, 7.378], [9.436, 10.492, 9.481], [4.288, 8.449, 6.494], [4.077, 0.659, 7.222], [7.11, 9.094, 10.364], [5.577, 0.704, 0.687], [4.288, 7.682, 0.869], [6.315, 5.059, 7.467], [9.124, 2.104, 7.288], [0.03, 1.427, 5.278], [1.759, 5.86, 2.834], [1.836, 7.526, 7.263], [8.832, 7.338, 0.447], [6.377, 1.609, 6.617], [6.177, 0.31, 8.88], [4.66, 2.302, 2.378], [8.651, 4.071, 9.007], [8.125, 0.855, 0.469], [10.203, 4.593, 2.242], [2.809, 1.428, 0.883], [7.398, 3.495, 2.294], [6.004, 10.113, 5.442], [6.912, 8.159, 6.903], [9.001, 3.4, 4.968], [8.128, 7.04, 8.752], [0.154, 10.698, 7.375], [8.703, 5.961, 6.741], [2.129, 10.293, 5.85], [7.671, 8.424, 2.561], [0.217, 0.827, 0.415], [4.151, 5.287, 10.474], [10.448, 9.752, 4.874], [5.518, 4.175, 4.085], [2.316, 3.832, 9.299], [2.71, 8.393, 3.138], [5.951, 7.592, 4.569], [4.014, 10.418, 2.339], [7.703, 5.616, 3.529], [9.63, 9.721, 1.23], [8.371, 0.679, 5.265], [0.449, 8.694, 9.223], [6.265, 1.47, 4.015], [3.199, 6.397, 4.961], [0.928, 7.624, 4.781], [10.138, 7.831, 2.836], [9.749, 1.975, 2.933], [2.076, 0.993, 9.405], [0.087, 2.557, 9.131], [2.012, 2.246, 7.158], [2.993, 9.17, 8.763], [6.384, 6.545, 10.449], [5.587, 5.538, 1.851], [8.855, 7.742, 5.105], [1.254, 0.481, 3.247], [0.009, 5.31, 4.624], [10.611, 4.197, 7.181], [2.174, 9.742, 0.475], [1.214, 3.221, 3.507], [3.483, 1.412, 4.739], [4.972, 2.766, 8.532], [3.663, 5.488, 7.808], [2.09, 6.624, 9.657], [4.23, 3.236, 6.069]], "Si": [[5.8, 8.551, 5.811], [8.419, 7.585, 6.972], [0.431, 1.786, 3.467], [1.781, 0.433, 0.113], [1.657, 2.429, 8.772], [5.495, 1.37, 7.962], [9.589, 0.137, 0.227], [0.529, 10.676, 5.808], [3.318, 1.907, 6.277], [6.752, 0.707, 5.328], [2.99, 5.302, 9.366], [0.622, 4.766, 3.237], [2.184, 7.042, 3.893], [9.042, 8.324, 1.727], [9.275, 1.939, 5.708], [4.214, 1.014, 1.543], [7.596, 7.591, 10.234], [10.274, 9.653, 8.403], [5.056, 6.319, 0.544], [10.319, 8.207, 4.399], [1.855, 8.009, 8.809], [9.804, 3.281, 8.228], [6.458, 4.729, 2.937]]}}, "run_times": ["melt and quench on the learned potential PET-MAD-S 1.6 (with VASP's single points, to correct its pressure), 6 runs (98 to 103 atoms): 5,614 to 14,875 s each on 4 vCPUs (AMD EPYC).", "r²SCAN+rVV10 relaxation in VASP, 6 runs (98 to 103 atoms): 253 to 376 s each on 16 vCPUs (AMD EPYC, Intel Xeon).", "r²SCAN response to a field in VASP, 4 runs (98 to 103 atoms): 620 to 1,211 s each on 16 vCPUs (AMD EPYC, Intel Xeon).", "r²SCAN response to a field in VASP (again, by damped steps, as the Born charges had missed their sum rule), 4 runs (98 to 103 atoms): 965 to 1,808 s each on 16 vCPUs (AMD EPYC, Intel Xeon).", "r²SCAN+rVV10 force constants in VASP, 4 runs (98 to 103 atoms): 396 to 590 s each on 16 vCPUs (AMD EPYC, Intel Xeon).", "r²SCAN+rVV10 elastic constants in VASP, 6 runs (98 to 103 atoms): 452 to 1,041 s each on 16 vCPUs (AMD EPYC, Intel Xeon).", "HSE06 levels in VASP, 4 runs (98 to 103 atoms): 117 to 146 s each on 16 vCPUs (AMD EPYC).", "r²SCAN optical spectrum in VASP, 4 runs (98 to 103 atoms): 517 to 740 s each on 16 vCPUs (AMD EPYC)."]}